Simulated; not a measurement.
{"formula": "Ba11In6O3", "space_group": "I4/mcm", "property": "lattice thermal conductivity", "of": {"temperature_K": 600}, "method": {"name": "the phonons' Boltzmann equation with three-phonon, four-phonon and isotope scattering but none by electrons, and wave-like tunnelling between branches, on forces from r²SCAN", "program": "The DFT code, phono3py 4.13 and FourPhonon 1.3, with our own scripts for the force constants", "known_error": "In our tests near 300 K, some in PBEsol, crystals that were too anharmonic for this method or had imaginary modes came out at 0.3 to 4 times the measured value."}, "notes": ["The crystal is taken as perfectly ordered, and any mixing of its elements on one kind of site, as in a solid solution, would usually lower the conductivity, and greatly if their masses differ widely.", "In r²SCAN the crystal has no gap, or one of under 0.1 eV. Heat that electrons carry, which is most of a good metal's, is left out, and so is their scattering of phonons. In our test, InAs, InSb and black phosphorus, whose calculated gaps are under 0.1 eV, came within 13% of their measured conductivities. Cu, TiC and θ-TaN came within 15% of the lattice's part in published calculations that have that scattering, but W was 4 times as high. Al was about 2 to 3.5 times as high as published even without it. TiN, HfN, TaC and NbC, which were checked for their high values, were 4 to 9 times as high as published lattice parts.", "An element's sites are numbered in the order in which the structure lists them.", "The supercells' electrons are smeared by 0.2 eV, which weakens any anomaly that comes from the Fermi surface.", "Wavevectors q are in the reciprocal axes of the conventional cell. After ≡ comes the shortest equivalent one."], "caution": "Some of these results are doubtful; see the notes after them.", "values": {"conductivity_W_per_m_K": null}, "structure": {"cell": {"a": 15.482, "c": 11.21}, "sites": [["Ba", "4c", 0, 0, 0], ["Ba", "8h", 0.2305, 0.7305, 0], ["Ba", "16i", 0.1261, 0.1261, 0.25], ["Ba", "16l", 0.1256, 0.6256, 0.2971], ["In", "8h", 0.0656, 0.5656, 0], ["In", "16k", 0.0008, 0.7571, 0], ["O", "4a", 0, 0, 0.25], ["O", "8e", 0.25, 0.25, 0.25]], "relaxed_in": "r²SCAN", "starting_structure": "a calculated one from the Materials Project"}, "ground_state": {"method": "r²SCAN", "program": "dft", "energy_above_hull_meV_per_atom": 0, "magnetic_order": "none"}, "notes_on_the_results": {"notes": ["The conductivity isn't settled, since in displacements as large as thermal motion's at 600 K the cubic forces are 32.3% of the harmonic ones, and we trust force constants of the lattice at rest only up to 30%. The fitted force constants give no imaginary phonon.", "Its phonons' widths are on average 16.7% of their frequencies, counting none as over 100%, where we trust this perturbation theory only up to 8%. Without four-phonon scattering, whose calculated rates are unsure once they are so high, the mean width would be 9.7%. The solution itself came to 0.39 W/(m K), as a mean over directions. That and the figures below may be far off, and count as no values. In our tests, crystals that were too anharmonic mostly came out at 0.4 to 0.9 times their measured conductivities, but CuI at 4 times. The force constants were fitted to the forces in 36 randomly displaced supercells, without the long-range forces of Born charges, which need a gap.", "By direction, the solution came to 0.39 W/(m K) in the plane of a and b, and 0.40 along c.", "The heat capacity is 1.23 MJ/(m³ K). In displacements as large as classical thermal motion's, the cubic forces are 32% of the harmonic ones. The strongest bonds set that figure, which says little of a loosely held atom. Over all the modes, most of which carry little heat, the phonons' widths are on average 16.7% of their frequencies, and would be 9.7% without four-phonon scattering. Four-phonon collisions make 22% of the scattering of those that carry the heat.", "Half of the heat is carried by phonons below 22 cm⁻¹, and nine tenths below 151, in a spectrum that reaches 282. Half is carried by free paths of over 7.7 nm, in modes that hold 0.43% of the heat capacity. Half is carried by phonons that are faster than 1.7 km/s, and half by those that live longer than 4.7 ps. These medians follow whichever modes still carry the heat, so more scattering can raise them.", "By frequency, in steps of 25 cm⁻¹ from zero, the shares of the heat are 61, 16, 6, 4, 2, 1, 1, 4 and 3%, with 3% above 225. By branch, counted from the lowest at each wavevector, the first 6 carry 19, 30, 16, 2, 1 and 1%, and the other 114 together 31%.", "These are the 8 modes with the largest shares of the heat on this mesh of 90 wavevectors, each with its number of equivalent wavevectors, its frequency, speed and lifetime, and their joint share: branch 3 at q = (1/3, 0, 0), ×4, 23 cm⁻¹, 3.0 km/s, 6.7 ps, 9.8%; branch 2 at q = (1/3, 0, 0), ×4, 13 cm⁻¹, 1.7 km/s, 20 ps, 9.7%; branch 1 at q = (0, 0, 1/5), ×2, 11 cm⁻¹, 1.8 km/s, 28 ps, 5.5%; branch 2 at q = (0, 0, 1/5), ×2, 11 cm⁻¹, 1.8 km/s, 28 ps, 5.5%; branch 2 at q = (1/3, 0, 1/5), ×8, 17 cm⁻¹, 1.6 km/s, 7.2 ps, 4.8%; branch 2 at q = (1/3, 1/3, 0), ×4, 20 cm⁻¹, 1.8 km/s, 8.1 ps, 3.3%; branch 1 at q = (1/3, 0, 0), ×4, 13 cm⁻¹, 1.7 km/s, 7.0 ps, 3.3%; branch 1 at q = (1/3, 0, 1/5), ×8, 16 cm⁻¹, 1.6 km/s, 4.9 ps, 3.1%. The modes nearest Γ also stand for the longer waves that the mesh misses, so their shares, and those of the lowest frequencies, depend on the mesh. The four-phonon rates are sampled at random, so the lifetime and share of a mode that is scattered mostly that way can be far off.", "It would be 15% higher without four-phonon scattering, the same with one isotope of each element, and the same by relaxation times. Tunnelling between modes gives 56% of it, or 0.22 W/(m K), which is left out of the shares of the heat above. Our own correction for the longest sound waves, which phono3py's mesh samples poorly, gives 10% of the conductivity. In grains of 100 nm, whose walls scatter every phonon, it is 0.37 W/(m K), or 95% as much. Of the heat in those grains, tunnelling aside, half is carried below 23 cm⁻¹ and nine tenths below 178, and the lowest three branches carry 61%. Tunnelling isn't calculated again for the mean values without four-phonon scattering, with one isotope of each element and in grains, but is held at 0.22 W/(m K).", "By the fitted force constants, the lowest optical mode at Γ is 33 cm⁻¹, moving the atoms mostly perpendicular to c, with 94% of its kinetic energy on Ba (56% on Ba3 and 38% on Ba4); and the lowest mode of the waves that double the cell, at the zone-boundary point q = (0, 0, 1) ≡ (1, 0, 0), is 16 cm⁻¹, moving the atoms mostly perpendicular to c, with 82% of its kinetic energy on Ba (42% on Ba3 and 41% on Ba4) and 18% on In (18% on In2). Under 40 cm⁻¹ the fit can be off by tens of cm⁻¹, and can hide a weak instability.", "At 600 K its phonons are strongly damped. Heat then also shifts their frequencies, which is left out, and can change the value by a third or more.", "A separate calculation of its harmonic spectrum, by frozen waves, found no imaginary mode at its own wavevectors."]}, "run_times": {"this_property": ["Drawing of randomly displaced supercells: 3 s on 4 vCPUs (AMD EPYC).", "r²SCAN single point, 38 runs: from 92 s (120 atoms, 6 k-points) to 7.0 min (200 atoms, 2×2×2 k-mesh) on 16 vCPUs (AMD EPYC), summing to 2.1 h.", "r²SCAN single point, 2 runs (200 atoms, 12 k-points): 6.0 to 6.2 min each on 32 vCPUs (AMD EPYC).", "phono3py and FourPhonon, phonon Boltzmann transport with three-phonon scattering and randomly sampled four-phonon processes, after a fit of force constants to given forces (40 atoms, 90 three-phonon q-points): 3.5 min on 16 vCPUs (Intel Xeon).", "Together these used 41 vCPU-hours."]}}